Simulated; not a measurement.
{"formula": "SrSm2Al2O7", "space_group": "I4/mmm", "property": "band gap", "method": {"name": "HSE06, without phonons or spin–orbit coupling", "program": "our DFT code"}, "notes": ["Real 4f levels can lie within the gap, and absorb light below it.", "Coordinates of k are in the reciprocal axes of the conventional cell.", "The remaining notes are on the crystal's structure and ground state.", "Sm is calculated as trivalent, with its 4f electrons held in the core, so their moment and levels are left out. Its PAW file is pslibrary's, regenerated with an added f projector that was set by agreement with VASP."], "values": {"band_gap_eV": 5.06, "gap_type": "indirect", "valence_top_at": "zone-boundary point k = (0.5, 0.5, 0.5)", "conduction_bottom_at": "zone-boundary point k = (0, 0, 1)", "least_direct_gap_eV": 5.41, "least_direct_gap_at": "zone-boundary point k = (0, 0, 1)"}, "structure": {"cell": {"a": 3.71, "c": 19.926}, "sites": [["Sr", "2a", 0, 0, 0], ["Sm", "4e", 0, 0, 0.1811], ["Al", "4e", 0, 0, 0.4065], ["O", "2b", 0, 0, 0.5], ["O", "4e", 0, 0, 0.2973], ["O", "8g", 0, 0.5, 0.103]], "relaxed_in": "r²SCAN", "starting_structure": "a calculated one from the Open Quantum Materials Database"}, "ground_state": {"method": "r²SCAN", "program": "our DFT code", "energy_above_hull_meV_per_atom": 0, "band_gap_eV": 4.08, "magnetic_order_without_4f_moments": "none"}, "notes_on_the_results": {"on_the_method": {"known_error": "In our tests on crystals other than halides to which it gave 4 to 6 eV, HSE06 missed 14 measured band gaps by 0.4 eV on average, nearly always too narrow, and 28 edges of absorption by as much, either way."}}, "run_times": {"this_property": ["Our DFT code, HSE06 single point with band energies (12 atoms, 49 k-points, bands at 6 k-points): 46 s on 16 vCPUs (AMD EPYC)."]}}